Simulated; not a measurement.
{"formula": "ZnMn3Fe8O16", "space_group": "R3m", "property": "band gap", "method": {"name": "HSE06, without phonons or spin–orbit coupling", "program": "dft", "known_error": "In our tests on 44 magnetic insulators of 3d metals, HSE06 missed the measured gap, mostly an edge of absorption, by 0.7 eV on average, and was usually too wide."}, "notes": ["Whether the gap is direct is left open, since the calculated cell is nearly 2 copies of a smaller one, whose bands it folds together.", "The remaining notes are on the crystal's structure and ground state.", "r²SCAN+U can choose the wrong magnetic order, or give one to a crystal that really has none."], "structure": {"cell": {"a": 6.019, "c": 29.488}, "sites": [["Zn", "3a", 0, 0, 0.0003], ["Mn", "3a", 0, 0, 0.1251], ["Mn", "3a", 0, 0, 0.5001], ["Mn", "3a", 0, 0, 0.6254], ["Fe", "3a", 0, 0, 0.3125], ["Fe", "3a", 0, 0, 0.8128], ["Fe", "9b", 0.1671, 0.8329, 0.3957], ["Fe", "9b", 0.1666, 0.8334, 0.8964], ["O", "3a", 0, 0, 0.1934], ["O", "3a", 0, 0, 0.4317], ["O", "3a", 0, 0, 0.6933], ["O", "3a", 0, 0, 0.9332], ["O", "9b", 0.1518, 0.8482, 0.2692], ["O", "9b", 0.1515, 0.8485, 0.7692], ["O", "9b", 0.1797, 0.8203, 0.0225], ["O", "9b", 0.1816, 0.8184, 0.5231]], "relaxed_in": "r²SCAN+U (U = 1.7 eV on Mn and 2.5 eV on Fe)", "starting_structure": "a calculated one from the Materials Project"}, "values": {"band_gap_eV": 1.74, "gap_type": null, "least_direct_gap_eV": null, "sizes_of_the_largest_moments_within_atomic_spheres_μB": {"Fe": 4.04, "Mn": 3.96, "O": 0.29}}, "ground_state": {"method": "r²SCAN+U", "program": "dft", "energy_above_hull_meV_per_atom": 0, "band_gap_eV": 1.13, "magnetic_order": "ferrimagnetic"}, "run_times": {"this_property": ["HSE06 single point with band energies (28 atoms, 36 k-points, bands at 2 k-points, spin-polarised): 2.9 min on 16 vCPUs (AMD EPYC)."]}}